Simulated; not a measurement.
{"formula": "Y2CdSe4", "space_group": "Fd-3m", "property": "spin–orbit splittings at the band edges", "method": {"name": "r²SCAN with spin–orbit coupling", "program": "dft", "known_error": "In our tests on 11 semiconductors with no atom heavier than tellurium, r²SCAN's split-off energies were typically 5% under the measured ones (in Carrier and Wei, arXiv:cond-mat/0403409), while its gaps are usually too narrow, and its spin splittings have had only one test against measurement (Sakano et al., arXiv:1205.3005)."}, "notes": ["The bands, and so the gap, were made self-consistent with spin–orbit coupling, with no atom moved.", "The crystal has an inversion, which with time reversal keeps every level twofold, so no band's spins are split."], "caution": "The crystal's structure or ground state is in some doubt; see the notes after the results.", "values": {"r²SCAN_gap_without_the_coupling_eV": 1.07, "r²SCAN_gap_with_the_coupling_eV": 0.94, "valence_top_at": "Γ", "conduction_bottom_at": "Γ", "valence_split_off_energy_eV": 0.4, "valence_spin_splitting_meV": 0, "valence_spin_splitting_coefficient_α_eV_Å": 0, "conduction_spin_splitting_meV": 0, "conduction_spin_splitting_coefficient_α_eV_Å": 0}, "structure": {"origin_choice": 2, "cell": {"a": 11.681}, "sites": [["Y", "16c", 0, 0, 0], ["Cd", "8b", 0.375, 0.375, 0.375], ["Se", "32e", 0.2439, 0.2439, 0.2439]], "relaxed_in": "r²SCAN+rVV10", "starting_structure": "a calculated one from the Materials Project"}, "ground_state": {"method": "r²SCAN+rVV10", "program": "dft", "energy_above_hull_meV_per_atom": 3, "magnetic_order": "none"}, "notes_on_the_results": {"notes": ["Without the coupling, the valence edge at Γ is a threefold level. With it, the edge there is fourfold, counting spins, and a twofold level lies 403 meV lower, which is the split-off energy.", "Without the coupling, the conduction edge isn't a threefold level that lies clear of the other bands, so it gets no split-off energy.", "The remaining notes are on the crystal's structure and ground state.", "At its size, the gap in r²SCAN+rVV10 is typically 20 to 40% too narrow, by our tests, and can be under half the real one."]}, "run_times": {"this_property": ["r²SCAN single point, 2 runs (14 atoms): 9 s (3×3×3 k-mesh) and 13 s (5×5×5 k-mesh) on 4 vCPUs (AMD EPYC).", "r²SCAN single point with band energies, 2 runs (14 atoms, 3×3×3 k-mesh): 8 s (bands at 2 k-points) and 15 s (bands at 22 k-points) on 4 vCPUs (AMD EPYC).", "r²SCAN+SOC single point with band energies (14 atoms, 3×3×3 k-mesh, with a search for the band edges over many further k-points): 11 s on 16 vCPUs (AMD EPYC).", "Together these used 5.9 vCPU-minutes."]}}